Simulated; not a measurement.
{"formula": "Ba3CrU2S9", "space_group": "P-3m1", "property": "magnetic ground state among collinear orders", "method": {"name": "r²SCAN+rVV10", "program": "dft", "known_error": "On compounds of Ce, Yb and the actinides in our tests, it told rightly whether a magnet has a net moment or is an antiferromagnet in 29 of 41, and gave moments to 30 of 43 that have no magnetic order. Its competing phases and elements may have used any of our builds. Put on one zero, their energies agreed within 0.13 meV per atom in nine of ten, but about one magnetic run in fifty ended in another state."}, "notes": ["The moments are spins alone, and a site's is that within a sphere whose radius is about 0.4 of its atom's shortest bond.", "A label such as S1 counts that element's sites, in the structure's order.", "The values with spin–orbit coupling rest on a further run, with no atom moved and the spins started along c. All the others leave it out. A small change in an actinide's spin doesn't show that the coupling matters little.", "The polarisation is averaged over about 0.1 eV.", "A partly filled 5f shell has several states in r²SCAN, and a calculation can end in one that is up to 0.1 eV per atom above the lowest, with another gap and another ranking of the magnetic orders.", "The moments on uranium are the spins alone, without the orbital moment, which opposes the spin and is usually as large or larger. The real moments on uranium, and their order, may be quite different, or they may vanish.", "r²SCAN+rVV10 can give a metal moments that are too large, or that the real one lacks, and can choose the wrong order."], "caution": "Some of these results are doubtful; see the notes after them.", "structure": {"cell": {"a": 7.106, "c": 8.714}, "sites": [["Ba", "1a", 0, 0, 0], ["Ba", "2d", "1/3", "2/3", 0.3304], ["Cr", "1b", 0, 0, 0.5], ["U", "2d", "1/3", "2/3", 0.8128], ["S", "3e", 0.5, 0, 0], ["S", "6i", 0.1572, 0.8428, 0.6583]], "relaxed_in": "r²SCAN+rVV10", "starting_structure": "a calculated one from the Alexandria database"}, "values": {"magnetic_order": "ferromagnetic", "kind_of_order_is_decided_in_this_method": false, "net_moment_μB_per_formula_unit": 6.0, "magnetisation_T": 0.18, "site_moments_μB": {"Cr": 2.65, "U": 1.45, "S1": -0.05, "S2": -0.05}, "spin_polarisation_at_fermi_level_percent": 100, "whole_band_gap_of_the_insulating_spin_eV": 1.92, "with_spin_orbit": {"sizes_of_spin_moments_μB": {"Cr": 2.65, "U": 1.33}, "net_spin_moment_μB_per_formula_unit": 5.79}, "without_it_on_the_same_k_points": {"sizes_of_spin_moments_μB": {"Cr": 2.64, "U": 1.45}, "net_spin_moment_μB_per_formula_unit": 6.0}, "list_of_orders": [{"order": "parallel spins", "energy_meV_per_magnetic_atom": 0}, {"order": "spins opposed in 1/6 of the Cr–U pairs at 4.93 Å and 1/6 of the U–U pairs at 5.24 Å", "energy_meV_per_magnetic_atom": 2.8}, {"order": "spins opposed in 1/3 of the Cr–U pairs at 4.93 Å and 1/3 of the U–U pairs at 5.24 Å", "energy_meV_per_magnetic_atom": 3.9}, {"order": "Cr opposed to U (spins opposed in all of the Cr–U pairs at 4.93 Å and none of the U–U pairs at 5.24 Å)", "energy_meV_per_magnetic_atom": 16.3}, {"order": "spins opposed in all of the Cr–U pairs at 4.93 Å and all of the U–U pairs at 5.24 Å", "energy_meV_per_magnetic_atom": 75}]}, "ground_state": {"method": "r²SCAN+rVV10", "program": "dft", "energy_above_hull_meV_per_atom": 32}, "notes_on_the_results": {"notes": ["By their coarse meshes of k-points, the list's energies can be several meV off.", "The magnetic order is undecided, since the lowest states are too close to rank with confidence. One of them has opposed spins and no net moment, and the values are for another. The pairs that S bridges at over 140° are Cr–S–U at 4.93 Å (176°); and U–S–U at 5.24 Å (180°).", "This is the lowest state found from 11 collinear starts. The list's distances and energies, per Cr or U atom, are from rougher runs with fewer k-points, on the structure relaxed from parallel spins. With the full k-points, and relaxed only where that promised a gain, the best other state of short period (spins opposed in 1/3 of the Cr–U pairs at 4.93 Å and 1/3 of U–U at 5.24 Å) lies 3.8 meV per Cr or U atom higher. An order that turns over less often, as with two layers up and two down, or unevenly, as with one spin in four, lies closer to parallel spins, at +2.8 meV per Cr or U atom with the full k-points, but isn't counted as the best other state. The list leaves out further states, from +14.7 up.", "It is a half-metal, with its gap in the minority spin. r²SCAN puts the filled 5f levels of uranium too high and the empty ones too low, which can close a gap, and then makes its magnetic order and spin polarisation unreliable.", "The ground state's bands, in r²SCAN+rVV10, touch or overlap only slightly, and that functional can close a real gap.", "Spin–orbit coupling takes the ground state's density of states at the Fermi level from 0.14 to 0.27 per eV per atom."]}}